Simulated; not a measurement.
{"formula": "ZnMnTe2", "space_group": "R3m", "property": "band gap and magnetic moments under pressure", "method": {"name": "r²SCAN+rVV10, from cells of slightly less and more volume with the shape and atoms relaxed, at 0 K", "program": "dft", "known_error": "In our tests of r²SCAN on nine mostly stiff crystals without moments, the gap's dE/d ln V was on average 1.0 eV from the measured one and its dE/dP 7 meV per GPa, though a soft crystal's error per GPa can be many times that, and those tests say nothing of a magnet's slopes."}, "notes": ["The slopes leave out spin–orbit coupling, which can change them.", "The remaining notes are on the crystal's structure and ground state.", "A non-collinear magnetic order, of which none was calculated, may be lower.", "Without a U, the gap in r²SCAN+rVV10 of a compound with moments on an open d shell can be several times too narrow.", "With spin–orbit coupling a gap in r²SCAN+rVV10 is usually too narrow, so it needn't be nearer the real one than the gap without.", "r²SCAN+rVV10 can choose the wrong magnetic order, or give one to a crystal that really has none."], "caution": "Some of these results are doubtful; see the notes after them.", "structure": {"cell": {"a": 4.35, "c": 21.595}, "sites": [["Zn", "3a", 0, 0, 0], ["Mn", "3a", 0, 0, 0.499], ["Te", "3a", 0, 0, 0.3731], ["Te", "3a", 0, 0, 0.8777]], "relaxed_in": "r²SCAN+rVV10", "starting_structure": "a calculated one from the Alexandria database"}, "values": {"gap_slope_with_pressure_meV_per_GPa": null, "gap_slope_with_log_volume_eV": null, "least_direct_gap_slope_with_log_volume_eV": null, "log_moment_slope_with_log_volume": 0.18, "hydrostatic_bulk_modulus_GPa": 46.6}, "ground_state": {"method": "r²SCAN+rVV10", "program": "dft", "energy_above_hull_meV_per_atom": 26, "band_gap_eV": 1.71, "band_gap_with_spin_orbit_eV": 1.59, "magnetic_order": "antiferromagnetic"}, "notes_on_the_results": {"notes": ["With 2% less and more volume (steps of 0.02 in ln V), and the shape and atoms relaxed, in the same magnetic order, the pressure changes by +0.97 and −0.89 GPa, which is a bulk modulus of 46.6 GPa. Each 1% of volume changes a by 0.36% and c by 0.29%.", "The r²SCAN+rVV10 gap changes by −39 meV when squeezed and by −33 meV when stretched. Those make no single slope. The squeezed side alone gives a dE/d ln V of 1.93 eV and the stretched side −1.66, and neither counts as a result.", "The least direct gap changes by +36 meV when squeezed and by −55 meV when stretched. Those make no single slope. The squeezed side alone gives a dE/d ln V of −1.82 eV and the stretched side −2.76, and neither counts as a result.", "The integral of the spin density's size, which is 1.20 μB per atom, changes by −0.36% when squeezed and by +0.35% when stretched, so d ln m/d ln V is 0.18.", "The remaining notes are on the crystal's structure and ground state.", "In its magnetic order, a distortion strains the crystal by up to 0.4%, which is averaged out in the structure that is given."]}, "run_times": {"this_property": ["r²SCAN+rVV10 relaxation in a fixed cell, 7 runs (8 atoms, 160 k-points, spin-polarised): from 11 s (1 step) to 32 s (3 steps) on 16 vCPUs, summing to 2.1 min.", "r²SCAN+rVV10 single point with band energies, 3 runs (8 atoms, 160 k-points, spin-polarised): from 14 s to 30 s (both of those: bands at 44 k-points) on 16 vCPUs, summing to 66 s.", "Together these used 52 vCPU-minutes."]}}